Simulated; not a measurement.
{"formula": "Pu3Al", "space_group": "Pm-3m", "property": "Bader charges", "method": {"name": "r²SCAN, with Bader's analysis of the density", "program": "our DFT code", "known_error": "In our tests on over 100 crystals, our DFT code's and VASP's mean charges of an element differed by 0.01 e in the median, and by about 0.3 e at most, in perchlorates, where our DFT code's match a calculation with all the electrons."}, "notes": ["A Bader charge is not an oxidation state: in a salt it's usually smaller, and in an alloy it also counts how the atoms share the space.", "Our own script averages the atoms' charges, and gives any maximum of the density on a bond between two like atoms of a non-metal or metalloid to those atoms.", "Electrons between the atoms, as in an electride, count as an atom's unless the density has a maximum there.", "The values leave out spin–orbit coupling.", "The remaining notes are on the crystal's structure and ground state.", "A partly filled 5f shell has several states in r²SCAN, and a calculation can end in one that is up to 0.1 eV per atom above the lowest, with another gap and another ranking of the magnetic orders. In our tests, r²SCAN's volumes for metals with moments on plutonium ran from 6% too small to 10% too large.", "The ground state's moments on plutonium are the spins alone, without the orbital moments that spin–orbit coupling brings. The real moments on plutonium, and their order, may be quite different, and in many such metals they vanish.", "DFT can miss strong correlation in the 5f bands of plutonium, so the real states at the Fermi level may be quite different.", "r²SCAN can give a metal moments that are too large, or that the real one lacks, and can choose the wrong order."], "caution": "The crystal's structure or ground state is in some doubt; see the notes after the results.", "values": {"mean_charges_e": {"Pu": 0.33, "Al": -0.98}, "mean_basin_volumes_Å3": {"Pu": 25.1, "Al": 24.7}}, "structure": {"cell": {"a": 4.645}, "sites": [["Pu", "3c", 0, 0.5, 0.5], ["Al", "1a", 0, 0, 0]], "relaxed_in": "r²SCAN", "starting_structure": "a calculated one from the Open Quantum Materials Database"}, "ground_state": {"method": "r²SCAN", "program": "our DFT code", "energy_above_hull_meV_per_atom": 0, "magnetic_order": "ferromagnetic"}, "notes_on_the_results": {"notes": ["The remaining notes are on the crystal's structure and ground state.", "Spin–orbit coupling takes the ground state's density of states at the Fermi level from 0.66 to 1.03 per eV per atom. So large a change may come from a sharp peak, and is then unreliable."]}, "run_times": {"this_property": ["Our DFT code, r²SCAN single point with Bader charges (4 atoms, 2,000 k-points, spin-polarised): 56 s on 4 vCPUs (AMD EPYC)."]}}